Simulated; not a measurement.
{"formula": "TaMnCoIr", "space_group": "Pmmm", "property": "electric field gradients and quadrupole couplings", "method": {"name": "r²SCAN", "program": "dft", "known_error": "These runs use the DFT code's usual PAW data, as the ground state did."}, "notes": ["The gradients are for atoms at rest. Vzz is the tensor's principal value of largest size. A coupling is the size of eQVzz/h, for the isotope's tabulated quadrupole moment Q (Stone, IAEA, INDC(NDS)-0833, 2021).", "Spin–orbit coupling is left out, which can move the gradients at and beside Ta and Ir. In our tests it moved some heavy elements' by next to nothing, and Bi's in Bi₂Se₃ by over half.", "The gradients are those of the magnetic state, whose order, uneven filling of the orbitals or slight distortion can give a site a gradient or an asymmetry that the structure's symmetry forbids. Where it makes a site's atoms differ, the largest is given. An NQR line leaves out the hyperfine field of that order, which would split it.", "The remaining notes are on the crystal's structure and ground state.", "r²SCAN puts the magnetic metals Cr, Fe and Co too low in energy beside many of their compounds, so one that has been made can seem unstable, most of all where that element is among its competing phases.", "r²SCAN can give a metal moments that are too large, or that the real one lacks, and can choose the wrong order."], "caution": "Some of these results are doubtful; see the notes after them.", "structure": {"cell": {"a": 3.093, "b": 4.349, "c": 4.305}, "sites": [["Ta", "1a", 0, 0, 0], ["Mn", "1g", 0, 0.5, 0.5], ["Co", "1f", 0.5, 0.5, 0], ["Ir", "1d", 0.5, 0, 0.5]], "relaxed_in": "r²SCAN", "starting_structure": "a calculated one from the Alexandria database"}, "values": {"sites": {"Ta": {"Vzz_1e21_V_per_m2": 13.8, "asymmetry": 0.17, "isotope": "181Ta", "quadrupole_coupling_size_MHz": 1056, "highest_NQR_line_MHz": 226}, "Mn": {"Vzz_1e21_V_per_m2": -2.11, "asymmetry": 0.32, "isotope": "55Mn", "quadrupole_coupling_size_MHz": 16.8, "highest_NQR_line_MHz": 4.94}, "Co": {"Vzz_1e21_V_per_m2": 1.19, "asymmetry": 0.35, "isotope": "59Co", "quadrupole_coupling_size_MHz": 12.1, "highest_NQR_line_MHz": 2.56}, "Ir": {"Vzz_1e21_V_per_m2": 16.1, "asymmetry": 0.18, "Vzz_axis": "along a", "isotope": "191Ir", "quadrupole_coupling_size_MHz": 318, "highest_NQR_line_MHz": 160}}}, "ground_state": {"method": "r²SCAN", "program": "dft", "energy_above_hull_meV_per_atom": 63, "magnetic_order": "ferromagnetic"}, "notes_on_the_results": {"notes": ["By Löwdin's projections in the DFT code, Ir's d orbitals hold 8.00 electrons, and dxy + dx²−y² − (dxz + dyz)/2 − dz² is +0.01, with z along the axis of Vzz. These counts move charge from anions to cations, so they compare only between sites with like neighbours, and to about 0.03 electron. A positive imbalance makes Vzz more positive, but uneven p orbitals, which aren't counted, often outweigh it.", "The gradient at Ir is less sure than the known error says.", "At Ta, Mn and Co, a coarser mesh of k-points may change the gradient by up to a quarter, or by 0.04 × 10²¹ V/m² where it is small.", "The remaining notes are on the crystal's structure and ground state.", "The crystal's relaxation moved far from the starting structure."]}, "run_times": {"this_property": ["r²SCAN single point with electric field gradients (4 atoms, 16,848 k-points, spin-polarised): 65 s on 16 vCPUs (Intel Xeon).", "r²SCAN single point with electric field gradients on a coarser k-mesh as a check (4 atoms, 6,916 k-points, spin-polarised): 47 s on 16 vCPUs (Intel Xeon).", "r²SCAN single point (4 atoms, 3,630 k-points, spin-polarised): 23 s on 16 vCPUs (AMD EPYC).", "Together these used 36 vCPU-minutes."]}}